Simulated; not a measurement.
{"formula": "Mg4AgZn", "space_group": "I422", "property": "Raman spectrum", "method": {"name": "harmonic modes at Γ, from force constants by perturbation theory in r²SCAN", "program": "The DFT code, with our own scripts for the modes and their symmetries", "known_error": "In our tests on 8 metals, half of 23 measured Raman lines were met within 2.1%, but three were 13 to 15% off."}, "notes": ["The lines' areas aren't calculated.", "The k-points can move a metal's low modes far: in our tests a denser mesh raised one by half in one metal, and made a large imaginary one real in another."], "caution": "Some of these results are doubtful; see the notes after them.", "values": {"lines_allowed_by_symmetry": 8, "strongest_line_cm-1": null, "strongest_line_percent_of_area": null, "strongest_line_efficiency_1e-9_per_cm_per_sr": null, "total_efficiency_1e-9_per_cm_per_sr": null, "lines": [{"frequency_cm-1": 104, "symmetry": "E", "kinetic_energy_and_motion": "Ag 46%, Mg 43%"}, {"frequency_cm-1": 114, "symmetry": "E", "kinetic_energy_and_motion": "Zn 51%, Mg 44%"}, {"frequency_cm-1": 168, "symmetry": "B1", "kinetic_energy_and_motion": "Mg 100%"}, {"frequency_cm-1": 210, "symmetry": "B1", "kinetic_energy_and_motion": "Mg 100%"}, {"frequency_cm-1": 211, "symmetry": "A1", "kinetic_energy_and_motion": "Mg 100%"}, {"frequency_cm-1": 212, "symmetry": "B2", "kinetic_energy_and_motion": "Mg 100%"}, {"frequency_cm-1": 228, "symmetry": "E", "kinetic_energy_and_motion": "Mg 95%"}, {"frequency_cm-1": 239, "symmetry": "E", "kinetic_energy_and_motion": "Mg 82%"}], "optical_modes_by_where_symmetry_allows_them": {"Raman": "A1 + 2B1 + B2", "infrared": "3A2", "Raman and infrared": "4E"}}, "structure": {"cell": {"a": 6.698, "c": 5.32}, "sites": [["Mg", "8j", 0.1623, 0.6623, 0.25], ["Ag", "2a", 0, 0, 0], ["Zn", "2b", 0, 0, 0.5]], "relaxed_in": "r²SCAN", "starting_structure": "a calculated one from the Alexandria database"}, "ground_state": {"method": "r²SCAN", "program": "dft", "energy_above_hull_meV_per_atom": 22, "magnetic_order": "none"}, "notes_on_the_results": {"notes": ["In r²SCAN the crystal has no gap, so any laser would be in resonance.", "A separate calculation of its harmonic spectrum, by frozen waves, found no imaginary mode at its own wavevectors."]}, "run_times": {"this_property": ["r²SCAN DFPT Γ-point phonons with their ground state (6 atoms, 720 k-points): 4.0 min on 16 vCPUs (Intel Xeon)."]}}